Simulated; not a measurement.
{"formula": "LiGd4CuO8", "space_group": "Cmmm", "property": "altermagnetism and spin splitting", "method": {"name": "r²SCAN", "program": "dft", "known_error": "Its classing of a given order agreed with a second analysis for all 137 antiferromagnets in our tests, so it is as sure as the calculated order and structure."}, "notes": ["The remaining notes are on the crystal's structure and ground state.", "r²SCAN can choose the wrong magnetic order, or give one to a crystal that really has none."], "structure": {"cell": {"a": 5.479, "b": 11.816, "c": 5.479}, "sites": [["Li", "2a", 0, 0, 0], ["Gd", "4i", 0, 0.3511, 0], ["Gd", "4j", 0, 0.1494, 0.5], ["Cu", "2c", 0.5, 0, 0.5], ["O", "8m", 0.25, 0.25, 0.2491], ["O", "8o", 0.2617, 0, 0.262]], "relaxed_in": "r²SCAN", "starting_structure": "a calculated one, made by putting other elements into a structure from the Materials Project or the Crystallography Open Database and relaxing it with the learned potential PET-OMat"}, "values": {"is_altermagnet": false, "largest_spin_moment_within_a_sphere_μB": 6.85}, "ground_state": {"method": "r²SCAN", "program": "dft", "energy_above_hull_meV_per_atom": 11, "magnetic_order": "antiferromagnetic"}, "notes_on_the_results": {"notes": ["In the calculated order, spins are opposed in all of the Gd1–Gd1 pairs at 3.52 Å and in all of the Gd2–Gd2 pairs at 3.53 Å. An element's sites are numbered as they come in the structure. The real crystal's pattern can be another.", "It isn't an altermagnet, since an inversion takes one spin's atoms to the other's, which makes the two spins' bands the same at every k-point. None of the orders that were searched is one.", "The remaining notes are on the crystal's structure and ground state.", "At its size, the gap in r²SCAN is typically 20 to 40% too narrow, by our tests, and can be under half the real one."]}}